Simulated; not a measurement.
{"formula": "ScAl", "space_group": "Pm-3m", "property": "vacancy", "of": {"defect": "Al vacancy", "charge": 0}, "method": {"name": "r²SCAN supercell, relaxed in a fixed cell", "program": "dft", "known_error": "In 25 pure metals the vacancy's energy was 0.3 eV from the measured one on average and up to 1.1 eV off; no alloy or metallic compound was checked, and of magnetic compounds only two oxides, whose O vacancies were 0.3 and 0.9 eV too high."}, "notes": ["It is in a supercell of 54 atoms that repeats every 10.1 Å.", "In the compound the chemical potential of Al is at most its element's, and wherever it is lower, the vacancy costs less by as much.", "The remaining notes are on the crystal's structure and ground state.", "A real form can lie above another if it is made at high pressure or temperature. DFT can also misrank two forms, as r²SCAN puts rutile above anatase, and hcp Co above bcc."], "caution": "Some of these results are doubtful; see the notes after them.", "values": {"formation_energy_with_its_atom_put_in_its_element_eV": 1.41, "the_same_with_no_atom_moved_eV": 1.76, "element_as": "fcc Al (space group Fm-3m)", "change_of_net_moment_muB": 0.0}, "structure": {"cell": {"a": 3.37}, "sites": [["Sc", "1a", 0, 0, 0], ["Al", "1b", 0.5, 0.5, 0.5]], "relaxed_in": "r²SCAN", "starting_structure": "a calculated one from the Materials Project"}, "ground_state": {"method": "r²SCAN", "program": "dft", "energy_above_hull_meV_per_atom": 6, "magnetic_order": "none"}, "notes_on_the_results": {"notes": ["The energy with no atom moved is rough, since it adds the gain by relaxing as found on the relaxation's coarser k-points.", "Relaxing moves the nearest atoms: 8 Sc by 0.12 Å inwards; 6 Al by 0.01 Å outwards.", "The final run's finer k-points raised the vacancy's energy by 0.08 eV, which is included. A learned potential (PET-OMat) gave DFT its first guess, and found no other low minimum by pushing the atoms around this vacancy.", "The remaining notes are on the crystal's structure and ground state.", "The crystal lies 6 meV per atom above another structure of this formula, one from OQMD in space group Pbam."]}, "run_times": {"this_property": ["The learned potential PET-OMat, relaxations of a supercell with a vacancy (53 atoms, 1 defect position): 23 s on 16 vCPUs (Intel Xeon).", "r²SCAN relaxation in a fixed cell, 2 runs (3×3×3 k-mesh, 3 steps): 12 s (53 atoms) and 15 s (54 atoms) on 16 vCPUs (AMD EPYC).", "r²SCAN single point, 4 runs (53 atoms): from 9 s (3×3×3 k-mesh) to 26 s (3×3×3 k-mesh, spin-polarised) on 16 vCPUs (AMD EPYC), summing to 80 s.", "r²SCAN single point, 2 runs (2 atoms): 3 s (9×9×9 k-mesh) and 5 s (3,456 k-points) on 4 vCPUs (AMD EPYC).", "Together these used 35 vCPU-minutes.", "Its runs, timed or not, include those on the perfect crystal, but not any shared ones behind its element's energy."]}}